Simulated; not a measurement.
{"formula": "AcOBr", "space_group": "P4/nmm", "property": "Seebeck coefficient against doping and temperature", "of": {"carriers": "electrons"}, "method": {"name": "Boltzmann equation at a constant relaxation time, on HSE06's bands with spin–orbit coupling, as our own script fitted them to its levels and r²SCAN's", "program": "The DFT code and BoltzTraP2 26.3.1", "known_error": "In our only tests with gaps over 1 eV in r²SCAN, on three oxides and TiCoSb, whose gaps reach 2.2 eV, it fell short of all 14 measured coefficients, typically by a third."}, "notes": ["BoltzTraP2 interpolated the bands from 102 k-points that symmetry leaves distinct, and misses further points near the edges by about 1 meV.", "Each mass is that of one parabolic band with as many electrons and the same conductivity or Seebeck coefficient.", "The values without an axis are for grains of all orientations side by side.", "While one sign of carrier conducts, the coefficient depends on how the relaxation time changes with energy, and not on its length. The second set of values has scattering in proportion to the density of states, which in doped crystals missed measurements by more, nearly always falling short, and sometimes had the wrong sign.", "Doping only moves the Fermi level in the static crystal's bands, which is crude at 10²¹ per cm³. Phonon drag and polarons are left out, and whether the crystal can be so doped or so heated isn't calculated.", "The remaining notes are on the crystal's structure and ground state.", "The gap in r²SCAN is typically 20 to 30% too narrow, by our tests.", "With spin–orbit coupling a gap in r²SCAN is usually too narrow, so it needn't be nearer the real one than the gap without."], "caution": "Some of these results are doubtful; see the notes after them.", "values": {"net_doping_per_cm3": [1e+18, 1e+19, 1e+20, 1e+21], "seebeck_coefficient_microvolt_per_K": {"300 K": [-404, -213, -67, null], "600 K": [-494, -298, -123, null], "900 K": [-548, -351, -168, null]}, "seebeck_coefficient_with_scattering_by_density_of_states_microvolt_per_K": {"300 K": [-354, -170, -45, null], "600 K": [-446, -252, -85, null], "900 K": [-496, -299, -118, null]}, "seebeck_coefficient_by_axis_microvolt_per_K": {"a": {"300 K": [-404, -214, -68, null], "600 K": [-494, -298, -123, null], "900 K": [-548, -351, -167, null]}, "c": {"300 K": [-402, -212, -66, null], "600 K": [-492, -297, -123, null], "900 K": [-550, -353, -173, null]}}, "conductivity_over_relaxation_time_1e18_per_ohm_m_s": {"300 K": [0.059, 0.58, 5.8, null], "600 K": [0.058, 0.58, 5.6, null], "900 K": [0.056, 0.56, 5.5, null]}, "conductivity_over_relaxation_time_by_axis_1e18_per_ohm_m_s": {"a": {"300 K": [0.069, 0.69, 6.9, null], "600 K": [0.069, 0.68, 6.7, null], "900 K": [0.067, 0.67, 6.5, null]}, "c": {"300 K": [0.037, 0.37, 3.6, null], "600 K": [0.036, 0.36, 3.5, null], "900 K": [0.035, 0.35, 3.4, null]}}, "fermi_level_above_the_conduction_band_bottom_eV": {"300 K": [-0.06, 0.01, 0.15, null], "600 K": [-0.17, -0.04, 0.14, null], "900 K": [-0.3, -0.12, 0.11, null]}, "conductivity_mass_in_electron_masses": {"300 K": [0.48, 0.48, 0.49, null], "600 K": [0.49, 0.49, 0.5, null], "900 K": [0.5, 0.5, 0.51, null]}, "seebeck_mass_in_electron_masses": {"300 K": [0.5, 0.5, 0.5, null], "600 K": [0.5, 0.5, 0.5, null], "900 K": [0.51, 0.51, 0.52, null]}, "highest_power_factor_over_relaxation_time_1e10_W_per_m_K2_s": {"300 K": 3.1, "600 K": 9.8, "900 K": 21}, "doping_at_that_power_factor_per_cm3": {"300 K": 3e+19, "600 K": 7e+20, "900 K": 7e+20}, "seebeck_coefficient_at_that_power_factor_microvolt_per_K": {"300 K": -128, "600 K": -53, "900 K": -75}, "with_a_coefficient_of_at_least_100_microvolt_per_K": {"highest_power_factor_over_relaxation_time_1e10_W_per_m_K2_s": {"600 K": 8.6, "900 K": 18}, "doping_at_that_power_factor_per_cm3": {"600 K": 8e+19, "900 K": 3e+20}, "seebeck_coefficient_at_that_power_factor_microvolt_per_K": {"600 K": -135, "900 K": -100}}, "gap_of_these_bands_eV": 5.24}, "structure": {"origin_choice": 2, "cell": {"a": 4.307, "c": 7.602}, "sites": [["Ac", "2c", 0.25, 0.25, 0.1642], ["O", "2a", 0.75, 0.25, 0], ["Br", "2c", 0.25, 0.25, 0.6363]], "relaxed_in": "r²SCAN", "starting_structure": "a measured one from the Crystallography Open Database"}, "ground_state": {"method": "r²SCAN", "program": "dft", "energy_above_hull_meV_per_atom": 0, "magnetic_order": "none"}, "notes_on_the_results": {"notes": ["The bands are r²SCAN's, corrected by a fit to HSE06's own levels at 42 k-points. Near the edges the fit misses a point that is left out of it by about 5 meV, on average.", "The bands have a gap of 5.24 eV, against a gap of 4.56 eV in r²SCAN with spin–orbit coupling. HSE06 places f bands only roughly, so these results would be unreliable if the narrow f bands of Ac lay near a band edge, which this calculation doesn't tell.", "Within 0.3 eV of their bottom, the conduction bands have minima at Γ (one valley).", "A null Seebeck coefficient at one doping is where the Fermi level would lie over 0.5 eV beyond the gap, which wasn't calculated.", "The highest power factor is sought among the dopings of 10¹⁷ to 10²¹ per cm³ that give the coefficient the carriers' own sign, and leave the Fermi level within 0.5 eV of the gap. At 600 and 900 K it is still rising at one of those limits. At 600 and 900 K its coefficient is under 100 μV/K in size, so the carriers' own conduction of heat would leave a poor thermoelectric."]}, "run_times": {"this_property": ["r²SCAN+SOC single point with band energies, 2 runs (6 atoms, 64 k-points): 34 s (bands at 61 k-points) and 35 s (bands at 40 k-points) on 16 vCPUs (Intel Xeon).", "r²SCAN+SOC single point with band energies, 3 runs (6 atoms, 64 k-points): from 41 s (bands at 6 k-points) to 59 s (bands at 19 k-points) on 4 vCPUs (Intel Xeon), summing to 2.6 min.", "Gaussian-process model of a hybrid's correction to the bands, 3 runs: 1 to 2 s each on 4 vCPUs (AMD EPYC), summing to 4 s.", "HSE06+SOC single point with band energies, 2 runs (6 atoms, 75 k-points, light settings): 26 min (bands at 12 k-points) and 42 min (bands at 18 k-points) on 32 vCPUs (Intel Xeon).", "BoltzTraP2, band interpolation and Boltzmann transport (6 atoms, 8 bands, 102 irreducible k-points): 5 s on 4 vCPUs (AMD EPYC).", "BoltzTraP2, band interpolation and search for valleys (6 atoms, 8 bands, 102 irreducible k-points): 2 s on 4 vCPUs (AMD EPYC).", "Together these used 37 vCPU-hours."]}}